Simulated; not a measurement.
{"formula": "Mg2AgAl", "space_group": "Amm2", "property": "optical response and colour of a metal", "method": {"name": "r²SCAN", "program": "dft", "known_error": "In our tests on 21 metals, its reflectance near 633 nm missed the measured one by 4 percentage points in the median, but by 19 to 28 in copper, TiN and AuAl₂, and in an earlier test by 38 in VN."}, "notes": ["The spectrum is that of independent particles, without local fields or spin–orbit coupling. The free electrons' damping isn't calculated, but taken as 0.1 eV. The transitions between bands are smeared by 0.1 eV, and their lifetimes, which would smooth peaks and dips, are left out.", "A reflectance is a flat surface's at normal incidence, and the colour is that of its mirror reflection in daylight. They and ε are means over polarisations. The film is free-standing and has that mean ε, and the sunlight is AM1.5G. The sphere is far smaller than the wavelength, and a value for a range is a mean over photon energy.", "r²SCAN puts the filled d bands of Ag too high, so any transitions from them begin too low, in a true metal by some tenths of an eV.", "The lowest plasmon is taken as the first energy at which ε₁ rises through zero with an ε₂ under 2, or under 5 if that zero is sharp. The strongest peak of energy loss can lie far higher. Over 8 eV ε₁ often grazes zero, so the plasmon can be many eV wide, and another zero could have counted. Its energy hasn't been tested against measurement."], "structure": {"cell": {"a": 4.497, "b": 3.131, "c": 10.76}, "sites": [["Mg", "2a", 0, 0, 0], ["Mg", "2b", 0.5, 0, 0.334], ["Ag", "2a", 0, 0, 0.7345], ["Al", "2b", 0.5, 0, 0.6015]], "relaxed_in": "r²SCAN", "starting_structure": "a calculated one from the Alexandria database"}, "values": {"unscreened_plasma_energy_of_free_electrons_eV": 6.6, "least_unscreened_plasma_energy_over_polarisations_eV": 5.46, "polarisation_of_plasmon_and_onset": "along b", "lowest_plasmon_eV": 11.2, "interband_onset_eV": null, "reflectance_percent": {"450 nm": 79, "550 nm": 76, "633 nm": 77, "650 nm": 77}, "permittivity_at_633_nm": {"ε1": -23, "ε2": 27}, "interband_ε2": {"0.5 eV": 85, "0.75 eV": 41, "1 eV": 32, "1.25 eV": 37, "1.5 eV": 40, "2 eV": 25, "3 eV": 8.3, "5 eV": 1.8}, "plasmonic_quality_−ε1/ε2_at_633_nm": 0.84, "colour_CIELAB": {"L*": 90, "a*": 1, "b*": -2, "C*": 2}, "sunlight_absorbed_by_an_opaque_piece_percent": 23, "daylight_through_a_10_nm_film_percent": 15, "width_of_hyperbolic_range_eV": 0.0, "absorption_of_a_small_sphere_in_water_um2_per_um3": {"400 to 700 nm": 8.3, "700 to 1350 nm": 2.7}, "mean_interband_ε2_from_800_to_2500_nm": 43}, "ground_state": {"method": "r²SCAN", "program": "dft", "energy_above_hull_meV_per_atom": 43, "magnetic_order": "none"}, "notes_on_the_results": {"notes": ["The free electrons' plasma energy is 6.60 eV (6.6 along a, 7.5 along b and 5.5 along c). The plasmon is given for light polarised along b, where the crystal conducts best. With the transitions between bands, the lowest plasmon lies at 11.20 eV, where that polarisation's ε₁ rises through zero and ε₂, with the free electrons' part, is 0.57.", "Up to 8 eV, the mean ε₂ of the transitions between bands has a local peak of 42 at 1.4 eV. For light polarised along b, the ε₂ of the transitions between bands is already over 1 at 0.3 eV, the lowest energy that is looked at, so no onset is given. A clear window, in which it stays under 1 just above the plasmon, is looked for only where the plasmon lies under 5 eV.", "At 633 nm, by axis, ε is −15 + 27i along a, −27 + 12i along b and −27 + 42i along c. Depending on the polarisation, it reflects 70% along a, 86% along b and 77% along c, a contrast of 17 points by the unrounded values.", "The absorption of a small sphere of it in water has no strong, clear peak between 0.5 and 5 eV, but rises to 225 μm² per μm³ by 5 eV. The sphere's plasmon needs ε₁ near −3.5 and a small ε₂.", "From 0.91 eV to 1.61 eV, ε₁ is negative for one polarisation and positive for another. But to count as hyperbolic it has to be larger in size than ε₂ in both, and no such range is 0.05 eV wide. Within that stretch it comes nearest at 1.20 eV, where ε is −5.0 + 34i along a, −56 + 41i along b and 18 + 37i along c.", "The remaining notes are on the crystal's structure and ground state.", "Another structure of this formula, one from Alexandria in space group Cmcm, lies 27 meV per atom below the crystal."]}, "run_times": {"this_property": ["r²SCAN single point with independent-particle optics (4 atoms, 756 k-points, 378-point k-mesh for the optics, 46 bands, k·p interpolation between the k-points): 27 s on 4 vCPUs (AMD EPYC)."]}}